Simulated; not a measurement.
{"formula": "La4Br5Cl", "space_group": "C2/m", "property": "band gap", "method": {"name": "HSE06, without phonons or spin–orbit coupling", "program": "dft", "known_error": "In our tests HSE06 closed several narrow gaps, of up to 0.3 eV, and an optical one of 0.75 eV. A zero can also be false where the real crystal has a lower symmetry."}, "notes": ["The calculation keeps the crystal's symmetry, so it could miss a gap that needs orbitals or charges to order, or atoms to pair."], "structure": {"cell": {"a": 18.686, "b": 3.957, "c": 8.733, "beta": 107.2}, "sites": [["La", "4i", 0.1572, 0, 0.5743], ["La", "4i", 0.497, 0, 0.7299], ["Br", "2a", 0, 0, 0], ["Br", "4i", 0.3281, 0, 0.6924], ["Br", "4i", 0.3337, 0, 0.1518], ["Cl", "2c", 0, 0, 0.5]], "relaxed_in": "r²SCAN+rVV10", "starting_structure": "a calculated one from the Alexandria database"}, "values": {"band_gap_eV": 0.0}, "ground_state": {"method": "r²SCAN+rVV10", "program": "dft", "energy_above_hull_meV_per_atom": 45, "band_gap_eV": 0.0, "magnetic_order": "none"}, "run_times": {"this_property": ["HSE06 single point with band energies (10 atoms, 60 k-points, bands at 12 k-points): 56 s on 16 vCPUs (Intel Xeon)."]}}